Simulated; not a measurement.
{"formula": "Mg3Ga2S6", "space_group": "R3", "property": "piezoelectric response", "method": {"name": "r²SCAN, from the Berry phases and stresses of strained cells, the Born charges and the vibrations at Γ, at 0 K", "program": "dft", "known_error": "In our tests of r²SCAN on three crystals like wurtzite, d₃₃ was 2 to 20% from the measured one, and a soft crystal's coefficients, or those whose electrons' and atoms' parts largely cancel, can be much further off."}, "notes": ["The coefficients are the independent ones of one domain, in Voigt's notation, with x along a and y in the plane of a and b. e is for a held strain, and d for a free crystal. Both change sign in the inverted crystal.", "The remaining notes are on the crystal's structure and ground state.", "The gap in r²SCAN is typically 20 to 30% too narrow, by our tests."], "structure": {"cell": {"a": 6.847, "c": 18.776}, "sites": [["Mg", "9b", 0.0048, 0.3163, 0], ["Ga", "3a", 0, 0, 0.1697], ["Ga", "3a", 0, 0, 0.5062], ["S", "3a", 0, 0, 0.2916], ["S", "3a", 0, 0, 0.6289], ["S", "3a", 0, 0, 0.9505], ["S", "9b", 0.0366, 0.3352, 0.1314]], "relaxed_in": "r²SCAN", "starting_structure": "a calculated one, made by putting other elements into a structure from the Materials Project or the Crystallography Open Database and relaxing it with the learned potential PET-OMat"}, "values": {"largest_longitudinal_e_C_per_m2": 0.23, "largest_longitudinal_d_pC_per_N": 5.5, "largest_shear_d_pC_per_N": 10.2, "size_of_hydrostatic_d_pC_per_N": 1.5, "largest_longitudinal_g_mV_m_per_N": 80.8, "largest_thickness_coupling_k2_percent": 1.1, "largest_shear_thickness_coupling_k2_percent": 2.9, "largest_clamped_film_e31f_C_per_m2": 0.29, "largest_harvesting_figure_GPa": 1.2, "e_C_per_m2": {"e11": -0.08, "e14": 0.02, "e15": -0.18, "e22": 0.0, "e31": -0.17, "e33": 0.23}, "d_pC_per_N": {"d11": -2.1, "d14": 1.2, "d15": -9.3, "d22": 0.1, "d31": -3.0, "d33": 4.6}, "elastic_constants_GPa": {"C11": 66.8, "C12": 28.4, "C13": 26.7, "C33": 85.6, "C44": 19.1, "C14": -0.3, "C15": 0.4}}, "ground_state": {"method": "r²SCAN", "program": "dft", "energy_above_hull_meV_per_atom": 54, "magnetic_order": "none"}, "notes_on_the_results": {"notes": ["The longitudinal e is largest in size along c, at +0.23 C/m². Of that, −0.48 comes from the electrons with the atoms held, and +0.71 from the atoms' shifts, to which the vibration at 315 cm⁻¹ (61% S, 24% Mg and 16% Ga, by kinetic energy) gives +0.65.", "A plate's most nearly longitudinal thickness vibration has a coupling k² of up to 1.1%, with the plate's normal along (x, y, z) = (0.91, 0.00, 0.42). Along it, the static permittivity with the cell held is 7.4, and the stiffness against stretching is 67 GPa. A shear thickness vibration's k² is up to 2.9%, with the normal along (x, y, z) = (0.84, 0.54, 0.02). Its motion is along (x, y, z) = (0.32, −0.51, 0.80), with an e of 0.19 C/m² in size and a stiffness at zero field of 19.5 GPa. The static permittivity along that normal is 7.4.", "In a film that its substrate holds in the plane, the transverse coefficient e₃₁,f, which is the charge on its faces for a stretch in the plane, is up to 0.29 C/m² in size, with the film's normal along (x, y, z) = (−0.64, −0.64, 0.43). With that normal, e₃₁,f is +0.29 C/m² for a stretch along (x, y, z) = (0.43, 0.16, 0.89), against +0.06 for one across that. Of the +0.29, −0.42 comes from the electrons with the atoms held, and +0.71 from the atoms' shifts. The harvesting figure e₃₁,f²/ε is up to 1.2 GPa, with the normal along (x, y, z) = (−0.64, −0.64, 0.43), where the film's relative permittivity is 7.5.", "In size, the largest longitudinal d is 5.5 pC/N, along (x, y, z) = (0.90, 0.00, 0.44). The largest voltage coefficient g of a plate with electrodes on its faces, which is d over the free crystal's permittivity, both along its normal, is 80.8 mV m/N, along (x, y, z) = (0.90, 0.00, 0.43). The largest shear coefficient of any cut is 10.2 pC/N in size, with the field along (x, y, z) = (0.00, −1.00, 0.00), and the shear in a plane that contains the field. The hydrostatic coefficient, which is the polarisation that an equal pressure on all sides gives, is 1.5 pC/N in size. For a field along the polar axis, in whichever sense gives the larger result, the least of the three principal strain coefficients is −3.0 pC/N."]}, "run_times": {"this_property": ["r²SCAN DFPT Γ-point phonons, permittivity and Born charges with their ground state (11 atoms, 4×4×4 k-mesh, further k-points of its own for the field's response): 37 s on 16 vCPUs (Intel Xeon).", "r²SCAN single point with Berry-phase polarisation, 5 runs (11 atoms, 4×4×4 k-mesh): 15 to 31 s each on 4 vCPUs (Intel Xeon), summing to 2.0 min.", "Together these used 18 vCPU-minutes."]}}